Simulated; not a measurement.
{"material": "amorphous SiO₂/largely crystalline HfO₂ with an oxide layer of 75% Ge and 25% Sr", "family": "dipole layers between amorphous silica and largely crystalline hafnia", "design": {"dopant": "Ge", "codopant": "Sr", "share": 25}, "added_cations_1e14_per_cm2": {"Ge": 5.44, "Sr": 1.81}, "method": "Learned potentials made this structure. NEP89 quenched the two films, and PET-MAD relaxed them, and then, with every mass set to 25 u, melted the middle of the stack at 5000 K, held it at 3200 K for 4.5 ps, cooled it to 1400 K in 9 ps and then to 100 K, and relaxed it. r²SCAN at 500 eV (PAW, Γ point, dipole correction) then relaxed it for up to 12 steps, towards 0.12 eV/Å. Atoms tagged 0 stayed where the potentials put them, and those tagged 2 moved as one body. The undoped stacks' and crystalline oxides' values were calculated beforehand in the DFT code, with the same PAW files. A threshold shift is the vacuum step of a blank, which is the same stack with a layer of HfO₂, less this stack's.", "check_against_measurements": "This method missed its check: for six elements, differences between mean shifts were 0.32 V off, where 0.25 was allowed and predicting no change gives 0.44. That supports a large change's direction, and not its size. The other quantities are unchecked. No measured shift was compared for Ge. Measured with Sr alone, in other stacks: the most negative of five caps of unknown dose (Kirsch et al., Applied Physics Letters, 2008), whose shifts were 0.25 to 0.6 V in size (Sivasubramani et al., VLSI Symposium 2007).", "limits": "There is no silicon channel, gate metal or fixed charge, and the layer was put at the interface by hand. The potentials have no explicit long-range electrostatics. PET-MAD's energies favour large dipoles more than r²SCAN's do, so it probably exaggerates differences between layers. The slab's free faces can set its gap. The melt's height is fixed by an assumed volume for each oxide, which the added thickness mostly repeats.", "note": "This is one small glass. Its step scatters from glass to glass by 0.6 to 1.2 V, depending on the layer, so only the mean of many is a prediction. A state's shares are as the DFT code divides it among the atoms, and another division would give other shares.", "zero_of_the_shifts": "The blank only adds HfO₂ to HfO₂, which should shift nothing, yet its vacuum step lies 0.26 ± 0.05 V from that of the stack with no layer, for an unknown cause. So the zero of these shifts is unsure by about that much, and those from the blank were mostly more negative than the measured ones.", "threshold_shift_of_all_cells_V": {"mean": -0.5, "standard_error": 0.07, "cells": 128, "mean_from_the_stack_with_no_layer": -0.235}, "r2SCAN": {"vacuum_step_hafnia_less_silica_eV": 0.351, "slab_gap_eV": 2.733, "highest_filled_state_shares": {"Si": 0.0, "O": 0.96, "Hf": 0.04, "Ge": 0.0, "Sr": 0.0}, "lowest_empty_state_shares": {"Si": 0.04, "O": 0.61, "Hf": 0.04, "Ge": 0.29, "Sr": 0.02}, "threshold_shift_V": -1.968, "largest_force_left_eV_per_angstrom": 0.114, "dopants": {"Ge": {"effective_coordination_number": 4.07, "oxygen_bond_angstrom": 1.772, "share_of_its_oxygens_on_Si": 0.21, "share_of_its_oxygens_on_Hf": 0.58}, "Sr": {"effective_coordination_number": 5.18, "oxygen_bond_angstrom": 2.55, "share_of_its_oxygens_on_Si": 0.0, "share_of_its_oxygens_on_Hf": 0.82}}, "Si_O_Si_bridges": 46, "oxygens_on_one_Si": 4, "O_O_bonds": 0}, "structure_from_the_learned_potentials": {"cell_angstrom": [10.5, 10.5, 29.0], "elements": "Si O Si O O O O O O Si O O O O Si Si O Si O Si O O O O Si O Si Si O O Si O O Si Si Si O O O Si O Si O O O Si Si Si Si O O O O O O O O O O O Si Si O O Si O O Si O O O O Hf O O O O O O O O O O O Hf Hf Hf O Hf O O O O O Hf Hf O O Hf O Hf O O O Hf O O O O Hf Hf O O Hf O O O O Hf Hf O O Hf Hf O O Hf O O Hf O O O Hf Hf O O O Hf O Hf O Hf O O Ge O Ge O O Ge O O O O O Ge Ge O O Sr O O Sr O Ge", "tags": "1110101011001010111000011000011000001001101011011110011011100010000111001111212221121112122211122121222212112221222121112112111221111221122122221111111111111111111111", "positions_angstrom": [[6.103, 9.986, 10.821], [10.47, 0.887, 10.182], [1.332, 8.302, 10.788], [9.895, 1.526, 6.171], [1.722, 4.339, 12.094], [2.95, 8.216, 5.449], [5.936, 7.211, 14.846], [3.954, 6.67, 8.874], [3.448, 2.318, 12.417], [0.182, 0.418, 11.714], [7.539, 0.433, 5.403], [5.524, 9.154, 5.374], [1.204, 6.933, 11.721], [8.316, 4.594, 7.815], [8.265, 9.184, 12.426], [4.426, 3.384, 8.697], [6.002, 2.55, 12.706], [7.204, 4.659, 8.987], [1.989, 2.515, 10.284], [0.412, 2.685, 6.714], [1.203, 8.597, 7.36], [1.874, 0.763, 8.338], [1.94, 2.366, 6.298], [7.091, 6.146, 9.714], [7.162, 6.669, 11.261], [10.326, 4.081, 6.149], [7.068, 9.426, 5.844], [8.041, 10.284, 8.444], [0.317, 2.795, 8.343], [5.307, 8.81, 10.047], [1.993, 2.726, 11.881], [9.375, 7.399, 7.394], [2.1, 6.208, 6.943], [9.219, 7.242, 5.777], [4.06, 9.236, 6.104], [2.875, 1.327, 7.148], [0.866, 1.693, 12.486], [3.12, 4.274, 8.368], [8.546, 5.795, 5.452], [8.56, 4.234, 11.521], [8.243, 7.903, 11.415], [1.636, 7.568, 6.17], [7.727, 5.458, 12.176], [5.764, 4.244, 8.344], [7.756, 3.696, 10.209], [4.855, 2.202, 11.611], [8.265, 1.59, 6.28], [4.074, 8.277, 9.137], [0.987, 5.431, 11.079], [4.694, 3.13, 10.295], [7.455, 10.266, 9.941], [0.289, 7.352, 5.244], [3.415, 0.221, 6.105], [9.984, 4.838, 11.034], [2.713, 8.586, 9.991], [9.588, 9.929, 8.108], [8.648, 3.168, 12.745], [5.101, 0.72, 11.011], [9.216, 10.476, 12.196], [7.849, 1.303, 7.858], [10.303, 8.498, 8.158], [2.657, 5.803, 8.418], [1.502, 5.701, 9.568], [7.112, 9.356, 7.476], [8.732, 4.411, 6.271], [4.313, 8.902, 7.655], [8.168, 8.371, 5.243], [1.006, 1.723, 9.289], [1.105, 9.578, 11.78], [0.115, 8.18, 9.714], [4.19, 2.051, 7.794], [7.878, 3.098, 5.778], [3.657, 9.56, 18.204], [9.394, 0.487, 17.993], [0.694, 2.803, 19.45], [6.532, 4.107, 14.961], [0.703, 4.176, 23.756], [1.562, 6.095, 17.474], [4.204, 4.176, 23.756], [0.704, 9.425, 23.757], [9.456, 1.766, 21.747], [0.49, 0.335, 20.044], [7.89, 1.982, 15.222], [7.704, 9.424, 23.756], [2.535, 1.75, 16.112], [2.636, 6.448, 19.176], [5.962, 4.583, 19.64], [4.205, 9.424, 23.756], [0.415, 9.724, 18.412], [5.955, 9.742, 21.937], [5.953, 1.769, 21.747], [9.455, 9.741, 21.936], [2.048, 8.482, 19.071], [9.832, 8.908, 16.398], [0.662, 4.256, 17.986], [2.453, 8.274, 23.327], [4.201, 6.984, 23.694], [2.567, 4.275, 18.85], [9.455, 3.025, 23.329], [9.554, 8.124, 18.675], [4.205, 5.609, 22.226], [7.706, 4.175, 23.757], [7.707, 6.983, 23.697], [4.206, 1.735, 23.704], [9.394, 6.515, 19.76], [2.454, 4.494, 21.938], [2.637, 0.334, 14.613], [4.216, 5.339, 13.533], [9.455, 4.489, 21.934], [5.955, 3.024, 23.33], [9.455, 8.274, 23.328], [7.697, 0.583, 20.11], [0.704, 6.983, 23.701], [4.206, 0.362, 22.231], [2.449, 7.02, 21.743], [4.315, 5.659, 20.126], [0.705, 1.734, 23.702], [4.015, 0.449, 20.023], [5.513, 6.867, 16.819], [7.486, 3.327, 17.084], [2.456, 1.772, 21.749], [1.871, 10.379, 17.208], [9.34, 1.798, 19.471], [2.454, 3.026, 23.331], [7.382, 3.063, 19.316], [0.681, 5.738, 20.029], [2.799, 2.424, 19.653], [5.956, 4.492, 21.939], [5.955, 7.017, 21.745], [5.924, 1.231, 19.371], [5.6, 10.024, 18.207], [4.284, 7.502, 18.279], [7.645, 5.696, 20.141], [7.706, 0.359, 22.229], [0.704, 5.611, 22.227], [8.774, 8.705, 13.902], [6.38, 1.805, 17.414], [7.704, 1.733, 23.699], [0.706, 0.362, 22.23], [9.833, 6.599, 15.396], [7.707, 5.608, 22.227], [9.458, 7.017, 21.745], [5.954, 8.274, 23.327], [2.456, 9.746, 21.94], [4.759, 2.984, 19.758], [7.307, 2.844, 13.857], [9.37, 5.663, 17.849], [4.944, 6.995, 13.458], [6.719, 9.702, 12.33], [9.343, 3.108, 17.72], [9.118, 7.227, 17.003], [3.911, 8.796, 16.173], [7.416, 7.62, 17.022], [3.9, 2.877, 15.147], [3.732, 8.273, 13.389], [4.18, 5.487, 16.136], [2.971, 9.158, 14.741], [4.752, 4.347, 14.933], [1.31, 3.335, 16.297], [1.405, 8.198, 14.519], [7.496, 10.254, 16.608], [6.314, 5.037, 17.663], [3.376, 1.683, 17.865], [1.844, 5.643, 15.142], [5.721, 7.025, 11.898], [10.197, 8.239, 14.816]]}, "structure_after_r2SCAN": {"cell_angstrom": [10.5, 10.5, 29.0], "elements": "Si O Si O O O O O O Si O O O O Si Si O Si O Si O O O O Si O Si Si O O Si O O Si Si Si O O O Si O Si O O O Si Si Si Si O O O O O O O O O O O Si Si O O Si O O Si O O O O Hf O O O O O O O O O O O Hf Hf Hf O Hf O O O O O Hf Hf O O Hf O Hf O O O Hf O O O O Hf Hf O O Hf O O O O Hf Hf O O Hf Hf O O Hf O O Hf O O O Hf Hf O O O Hf O Hf O Hf O O Ge O Ge O O Ge O O O O O Ge Ge O O Sr O O Sr O Ge", "tags": "1110101011001010111000011000011000001001101011011110011011100010000111001111212221121112122211122121222212112221222121112112111221111221122122221111111111111111111111", "positions_angstrom": [[6.072, 9.976, 10.781], [10.456, 0.869, 10.184], [1.323, 8.279, 10.79], [9.895, 1.526, 6.171], [1.69, 4.306, 12.092], [2.95, 8.216, 5.449], [5.781, 6.994, 14.736], [3.954, 6.67, 8.874], [3.418, 2.241, 12.369], [0.152, 0.39, 11.722], [7.539, 0.433, 5.403], [5.524, 9.154, 5.374], [1.157, 6.901, 11.688], [8.316, 4.594, 7.815], [8.203, 9.166, 12.376], [4.426, 3.384, 8.697], [6.003, 2.389, 12.591], [7.203, 4.652, 8.986], [1.959, 2.512, 10.28], [0.412, 2.685, 6.714], [1.203, 8.597, 7.36], [1.874, 0.763, 8.338], [1.94, 2.366, 6.298], [7.091, 6.143, 9.664], [7.126, 6.668, 11.209], [10.326, 4.081, 6.149], [7.068, 9.426, 5.844], [8.041, 10.284, 8.444], [0.317, 2.795, 8.343], [5.325, 8.772, 10.008], [1.966, 2.693, 11.878], [9.375, 7.399, 7.394], [2.1, 6.208, 6.943], [9.219, 7.242, 5.777], [4.06, 9.236, 6.104], [2.875, 1.327, 7.148], [0.832, 1.671, 12.491], [3.12, 4.274, 8.368], [8.546, 5.795, 5.452], [8.528, 4.233, 11.531], [8.168, 7.936, 11.304], [1.636, 7.568, 6.17], [7.745, 5.501, 12.144], [5.764, 4.244, 8.344], [7.73, 3.693, 10.212], [4.81, 2.129, 11.548], [8.265, 1.59, 6.28], [4.066, 8.271, 9.136], [0.964, 5.399, 11.063], [4.671, 3.12, 10.281], [7.434, 10.288, 9.926], [0.289, 7.352, 5.244], [3.415, 0.221, 6.105], [9.97, 4.79, 11.022], [2.705, 8.572, 9.991], [9.588, 9.929, 8.108], [8.586, 3.175, 12.758], [5.006, 0.664, 10.888], [9.184, 10.446, 12.194], [7.849, 1.303, 7.858], [10.303, 8.498, 8.158], [2.657, 5.803, 8.418], [1.495, 5.677, 9.554], [7.112, 9.356, 7.476], [8.732, 4.411, 6.271], [4.313, 8.902, 7.655], [8.168, 8.371, 5.243], [0.989, 1.709, 9.291], [1.08, 9.555, 11.769], [0.115, 8.172, 9.702], [4.19, 2.051, 7.794], [7.878, 3.098, 5.778], [3.327, 9.142, 18.11], [9.086, 0.069, 17.805], [0.37, 2.347, 19.335], [6.322, 3.841, 14.914], [0.323, 3.664, 23.574], [1.187, 5.677, 17.338], [3.824, 3.664, 23.574], [0.324, 8.913, 23.575], [9.076, 1.255, 21.565], [0.108, -0.132, 19.883], [7.78, 1.759, 15.122], [7.324, 8.912, 23.574], [2.294, 1.417, 15.984], [2.263, 6.029, 19.052], [5.567, 4.177, 19.477], [3.826, 8.913, 23.574], [0.102, 9.29, 18.232], [5.575, 9.23, 21.755], [5.573, 1.257, 21.565], [9.076, 9.23, 21.754], [1.685, 8.054, 18.922], [9.597, 8.498, 16.297], [0.306, 3.816, 17.883], [2.074, 7.762, 23.145], [3.821, 6.473, 23.512], [2.215, 3.849, 18.688], [9.075, 2.513, 23.147], [9.254, 7.685, 18.53], [3.825, 5.098, 22.044], [7.327, 3.664, 23.575], [7.327, 6.471, 23.515], [3.826, 1.223, 23.521], [9.009, 6.071, 19.579], [2.074, 3.982, 21.756], [2.49, -0.028, 14.508], [4.262, 5.042, 13.26], [9.076, 3.977, 21.752], [5.575, 2.513, 23.148], [9.076, 7.762, 23.146], [7.326, 0.135, 19.907], [0.325, 6.471, 23.519], [3.826, -0.149, 22.049], [2.069, 6.508, 21.561], [3.917, 5.211, 19.965], [0.326, 1.222, 23.52], [3.65, -0.027, 19.819], [5.19, 6.622, 16.698], [7.164, 2.995, 17.006], [2.076, 1.26, 21.566], [1.608, 9.991, 17.078], [9.01, 1.319, 19.329], [2.075, 2.515, 23.149], [6.962, 2.639, 19.152], [0.277, 5.249, 19.843], [2.447, 2.006, 19.517], [5.576, 3.98, 21.756], [5.576, 6.506, 21.563], [5.576, 0.826, 19.169], [5.271, 9.622, 17.98], [3.94, 7.104, 18.208], [7.288, 5.219, 19.959], [7.326, -0.152, 22.047], [0.324, 5.1, 22.045], [8.659, 8.589, 13.817], [6.071, 1.43, 17.199], [7.325, 1.221, 23.517], [0.326, -0.15, 22.048], [9.521, 6.262, 15.18], [7.327, 5.097, 22.045], [9.078, 6.506, 21.563], [5.575, 7.763, 23.144], [2.076, 9.234, 21.757], [4.392, 2.548, 19.641], [7.233, 2.694, 13.806], [8.987, 5.23, 17.621], [4.83, 6.749, 13.335], [6.666, 9.716, 12.293], [9.004, 2.707, 17.686], [8.812, 6.83, 16.841], [3.666, 8.334, 16.056], [7.125, 7.278, 16.913], [3.562, 2.715, 15.013], [3.55, 7.965, 13.239], [3.9, 5.301, 15.86], [2.777, 8.782, 14.622], [4.546, 4.104, 14.759], [0.97, 2.902, 16.18], [1.21, 7.832, 14.434], [7.207, 9.899, 16.416], [5.907, 4.682, 17.523], [3.117, 1.342, 17.704], [1.534, 5.189, 15.084], [5.668, 6.964, 11.811], [10.004, 7.898, 14.712]]}, "run_times": ["melt and quench of 2 cells with the learned potential PET-MAD, 64 runs (166 atoms): 2,012 to 7,295 s each on 4 vCPUs (AMD EPYC, Intel Xeon).", "r²SCAN relaxation, 128 runs (166 atoms): 103 to 1,021 s each on 16 vCPUs (AMD EPYC, Intel Xeon).", "HSE06 single point, 4 runs (166 atoms): 735 to 802 s each on 16 vCPUs (AMD EPYC, Intel Xeon)."]}